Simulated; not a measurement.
{"property": "capture of carriers at a defect's level", "host": "α-Al₂O₃", "formula": "Al2O3", "space_group": "R-3c", "defect": "C on a site of O next to Ca on a site of Al", "symbol": "C_O–Ca_Al", "level": "(+3/+2)", "method": "Every value is calculated by DFT, and not measured, in our plane-wave PAW DFT code. Each is under its method's name: the screened hybrid HSE06; DD-r²SCAN, which is r²SCAN with a share of 1/ε∞ = 0.322 of unscreened exact exchange; the middle-range hybrid HISS; or plain r²SCAN, whose gap is too narrow. The cell has 190 sites, on r²SCAN's lattice, with one mean-value k-point and smooth cutoffs centred on 510 eV (HSE06 and HISS) and 540 eV (DD-r²SCAN and r²SCAN). Each charge's start came from a search of many sites, shapes and spins in r²SCAN and HSE06, on an earlier build. HSE06 relaxed those starts. To find two states that a downhill path joins, one charge's structure is then given the other charge and relaxed. Each method relaxed both states at those spins, and followed each along the line through the minima, with closed shells kept unpolarised. Lower electronic states were searched for at both minima's structures, and not at the other points. The points take a looser SCF tolerance than the default, which moved a test's energy by under 0.2 meV. Where the carrier leaves its orbital on the defect, the difference of the two curves is extended as a straight line. Levels have Kumagai and Oba's correction (Phys. Rev. B 89, 195205), and count from that method's own band edges. The ions beyond the cell are added, as a second vibration that a point charge displaces, to the relaxation energies, Huang–Rhys factors, light, barriers and cross-sections. Cross-sections follow Alkauskas, Yan and Van de Walle (Phys. Rev. B 90, 075202), on each method's anharmonic curves. All take HSE06's electron–phonon coupling with the bands within 26 meV of the edge, uncorrected for the cell's charge, and a point charge's Sommerfeld factor at HSE06's harmonic mean mass. That analysis is by our own code. There is no spin–orbit coupling, dispersion term, vibrational entropy or narrowing of the gap by vibrations.", "lab_check": {"result": "This kind missed most of the marks that were set before it was compared with measurements. Only its levels passed. The figures are HSE06's, mostly for Si, Ge and GaN, and no gate oxide or silicon nitride was checked.", "levels": "Passed in HSE06 and DD-r²SCAN, and missed in the other two. 55 of 57 were found, and missed by 0.13 eV on average (10% of the gap), and by up to 0.67. DD-r²SCAN's missed by 0.13, HISS's by 0.18 and r²SCAN's by 0.28. Differences within a host missed by 0.14 eV, which is 90% of their mean size, though those over 0.2 eV had the right sign in 93% of pairs. The only three in oxides (Ga₂O₃ and ZnO) were all about 0.4 eV too shallow (34 to 71% of their depth). HSE06's gaps of GaN and AlN are 8% too narrow, and the other hybrids' 5 to 16% too wide. Oxides' gaps may be further off.", "relaxation_energies": "Missed. 20 were too large by 0.17 eV on average (53% of the measured mean), as an offset and not a factor, and the other hybrids' were larger still. In GaN about 0.07 eV of that comes from how the measured ones are defined. Changes within a host were good to 28%, and those over 0.1 eV had the right sign in 96% of pairs. Ten phonon energies were 37% too low, largely as they leave out the ions beyond the cell.", "light": "Missed. All 16 energies were too low, by 0.45 eV on average (17%; DD-r²SCAN's missed by 12% and HISS's by 11%) and by up to 1.3 in ZnO, though changes over 0.2 eV within a host all had the right sign. Ten widths in GaN were within 11% on average, but their order was unreliable.", "cross_sections": "Missed badly. 30 of 44 got a value. The 16 that release under three times their relaxation energy were off by a median factor of 10, and by up to 10⁵. The other 14 were off by a median factor of about 6,000, and by up to 10¹⁰ or more, nearly all too low, as were all 7 at attractive centres.", "barriers": "Missed. The cross-sections' own had a value for only 11, which missed by 0.02 eV on average, or as much as their size. Of the 16 classical barriers on the curves, 8 were under 0.1 eV, and the rest were 0.12 to 2.3 eV. So a high barrier or a small cross-section here doesn't show that the real capture is slow."}, "known_error": "A random sample, of 69 levels of 25 defects, was repeated in HSE06 in a cell about twice as large, at one k-point. In gaps over 2 eV the levels moved by 0.3% of the gap on average, the relaxation energies by 1.5% of their mean and the barriers by 5% of theirs. In narrower gaps those were 1.3%, 7% and 27%, the last mostly in a few cases. Cross-sections typically moved under twofold, but at worst by over 10⁵ (in Ge). By the later, fuller set of those repeats, about one in nine distances between the minima, and one in seven Huang–Rhys factors, moved by 10% or more. Searching 26 crossings in all coordinates changed their barriers by about 20% of their mean, and lowered 5 by over 0.1 eV. In a small cell, VASP's HSE06 repeated 172 sums of the two relaxation energies to 0.3% of their mean in the wider gaps, and to 0.5% in the narrower. In one more it ended in another electronic state, and was 55% higher. A barrier that rests on an extended curve is rough. Searching 61 defects again, with three times the random moves, found a lower state at 7 of their 183 stable charges (4%).", "definitions": "Q is the mass-weighted distance along the straight line from the higher charge's minimum (x = 0) to the lower's (x = 1). A charge's relaxation energy is its energy at the other's structure above its own minimum. Its phonon energy is from the cell's curvature along Q about that minimum, and its Huang–Rhys factor counts the phonons in its relaxation. A barrier on the curves is the least classical energy at which the two states meet, with the carrier at its band's edge. Tunnelling or a crossing off the line can make a real activation energy far lower, and a repulsive centre's field adds to it. Marcus's is (released − λ)²/4λ, for the mean relaxation energy λ, where the two are within twofold. A capture is inverted if it releases more than the final charge's relaxation energy. Light's energies are vertical ones, between the level and that band's edge. They're given where they lie in the gap and both charges keep the carrier on the defect, and don't show that it glows. A width is at half height, for a Gaussian. It takes one vibration along the line for all those in the cell, and so is narrower than they would give wherever soft and stiff ones both take part. A cross-section is for direct capture by many phonons alone, into one final structure, and is the coefficient over √(3kT/m), with the density-of-states mass. It leaves out capture through excited or hydrogen-like states, other vibrations, Auger capture and light, so a real one can be far larger. The carrier is taken to be in its band, though many oxides trap holes by themselves. A host's atom between the sites, with an empty site beside it, has sometimes just swung aside by about 1 Å, with its bonds whole. A small v is a vacancy.", "notes_with_values_in_HSE06_unless_they_name_another_method": ["Some of these results are doubtful; see the notes after them."], "band_gap_eV": {"HSE06": 8.11, "DD-r²SCAN": 10.15, "HISS": 9.45, "r²SCAN": 7.15}, "level_above_valence_band_eV": {"HSE06": 2.21, "DD-r²SCAN": 3.13, "HISS": 2.76, "r²SCAN": 1.32}, "distance_between_the_minima_u½Å": {"HSE06": 1.75, "DD-r²SCAN": 1.79, "HISS": 1.79, "r²SCAN": 1.68}, "longest_move_of_an_atom_Å": {"HSE06": 0.15, "DD-r²SCAN": 0.16, "HISS": 0.16, "r²SCAN": 0.15}, "part_of_each_relaxation_energy_from_ions_beyond_the_cell_eV": 0.39, "states": [{"charge": 3, "net_spin_μB": 0, "structure_in_HSE06": "One C lies between the sites, with 2 O at 1.29 to 1.31 Å and 1 Ca at 2.35 Å. One Ca lies 0.73 Å from a 6-fold site of Al, with 8 O at 2.01 to 2.72 Å and 1 C at 2.35 Å. A 4-fold site of O is empty, 1.47 Å from the C and 1.63 Å from the Ca. Those two atoms are 2.35 Å apart. Of the host's other atoms, these have drawn apart: O–Al from 1.97 to 2.59 Å.", "relaxation_energy_eV": {"HSE06": 1.63, "DD-r²SCAN": 1.78, "HISS": 1.78, "r²SCAN": 1.48}, "phonon_energy_meV": {"HSE06": 60, "DD-r²SCAN": 62, "HISS": 62, "r²SCAN": 60}, "Huang_Rhys_factor": {"HSE06": 24.0, "DD-r²SCAN": 26.0, "HISS": 26.0, "r²SCAN": 22.0}}, {"charge": 2, "net_spin_μB": 1, "structure_in_HSE06": "One C lies between the sites, with 2 O at 1.41 Å, 2 Al at 2.17 to 2.25 Å and 1 Ca at 2.28 Å. One Ca lies 0.60 Å from a 6-fold site of Al, with 8 O at 2.01 to 2.85 Å and 1 C at 2.28 Å. A 4-fold site of O is empty, 1.34 Å from the C and 1.66 Å from the Ca. Those two atoms are 2.28 Å apart.", "relaxation_energy_eV": {"HSE06": 1.69, "DD-r²SCAN": 1.81, "HISS": 1.81, "r²SCAN": 1.61}, "phonon_energy_meV": {"HSE06": 59, "DD-r²SCAN": 60, "HISS": 60, "r²SCAN": 59}, "Huang_Rhys_factor": {"HSE06": 26.0, "DD-r²SCAN": 27.0, "HISS": 27.0, "r²SCAN": 24.0}}], "electron_capture": {"reaction": "C_O–Ca_Al(+3) + e⁻ → C_O–Ca_Al(+2)", "centre": "attractive", "energy_released_eV": {"HSE06": 5.91, "DD-r²SCAN": 7.02, "HISS": 6.68, "r²SCAN": 5.83}, "barrier_rests_on_an_extended_curve_in": "HSE06, DD-r²SCAN, HISS and r²SCAN", "barrier_on_the_curves_eV": {"HSE06": "over 2.5", "DD-r²SCAN": "over 2.5", "HISS": "over 2.5", "r²SCAN": "over 2.5"}, "Marcus's_barrier_eV": {"HSE06": "over 2.5", "DD-r²SCAN": "over 2.5", "HISS": "over 2.5", "r²SCAN": "over 2.5"}, "emitted_light_eV": {"HSE06": 4.22, "DD-r²SCAN": 5.21, "HISS": 4.87, "r²SCAN": 4.22}, "its_width_at_0_K_eV": {"HSE06": 0.82, "DD-r²SCAN": 0.85, "HISS": 0.84, "r²SCAN": 0.81}, "absorbed_light_that_frees_the_carrier_eV": {"HSE06": 7.54, "DD-r²SCAN": 8.79, "HISS": 8.47}, "doubts_on_the_cross_section": "In HSE06 the capture releases over three times its relaxation energy, where one vibration gives far too little, and other routes usually take over. The coupling along the line is very weak, as it is where symmetry forbids it, so other vibrations, or a band just past the edge, may carry the capture. An attractive centre often captures much faster through its hydrogen-like states.", "direct_multiphonon_cross_section_at_300_K_cm²": {"HSE06": "under 1e-24", "DD-r²SCAN": "under 1e-24", "HISS": "under 1e-24", "r²SCAN": "under 1e-24"}, "in_HSE06": {"coupling_eV_per_u½Å": 0.0025, "coupling_taken_at": "C_O–Ca_Al(+2)", "Sommerfeld_factor_at_300_K": 30.0}}, "hole_capture": {"reaction": "C_O–Ca_Al(+2) + h⁺ → C_O–Ca_Al(+3)", "centre": "repulsive", "energy_released_eV": {"HSE06": 2.21, "DD-r²SCAN": 3.13, "HISS": 2.76, "r²SCAN": 1.32}, "barrier_on_the_curves_eV": {"HSE06": 0.06, "DD-r²SCAN": 0.29, "HISS": 0.15, "r²SCAN": 0.01}, "Marcus's_barrier_eV": {"HSE06": 0.05, "DD-r²SCAN": 0.25, "HISS": 0.13, "r²SCAN": 0.01}, "emitted_light_eV": {"HSE06": 0.58, "DD-r²SCAN": 1.36, "HISS": 0.98}, "its_width_at_0_K_eV": {"DD-r²SCAN": 0.82}, "absorbed_light_that_frees_the_carrier_eV": {"HSE06": 3.89, "DD-r²SCAN": 4.94, "HISS": 4.58, "r²SCAN": 2.93}, "doubts_on_the_cross_section": "A point charge overstates the repulsion of so heavy or weakly screened a carrier.", "direct_multiphonon_cross_section_at_300_K_cm²": {"HSE06": 1.2e-22, "DD-r²SCAN": 1.7e-24, "HISS": 2.2e-23, "r²SCAN": 3e-22}, "its_range_among_the_hybrids_in_decades": 1.8, "in_HSE06": {"coupling_eV_per_u½Å": 0.003, "coupling_taken_at": "C_O–Ca_Al(+3)", "Sommerfeld_factor_at_300_K": 5.9e-06, "coefficient_at_300_K_cm³_per_s": 9.9e-16, "cross_section_cm²": {"150 K": 2.9e-24, "450 K": 7.8e-22}, "its_activation_energy_near_300_K_eV": 0.13}}, "agreement_between_methods": {"the_level_lies": {"in the gap's lower half": "HSE06, DD-r²SCAN, HISS and r²SCAN"}, "the_lower_barrier_on_the_curves_is": {"the hole's": "HSE06, DD-r²SCAN, HISS and r²SCAN"}, "the_electron's_capture_is": {"inverted": "HSE06, DD-r²SCAN, HISS and r²SCAN"}, "the_hole's_capture_is": {"inverted": "HSE06, DD-r²SCAN and HISS", "not inverted": "r²SCAN"}, "range_of_λ_among_the_hybrids_as_percent_of_its_mean": 8}, "atoms_in_HSE06": {"orbital_that_takes_the_carrier": "By Löwdin's projections at x = 0.5 and one k-point, which can make like atoms differ, it has 56% on C1 (mostly p), 10% on O1 (mostly p) and 10% on O2 (mostly p), and 0% on the half of the atoms that is furthest from the defect.", "bonds_and_near_distances_that_change_most_Å_from_+3_to_+2": ["Al1–C1 2.355 → 2.167", "O1–Ca1 2.527 → 2.384", "Al3–C1 2.385 → 2.250", "O6–Ca1 2.717 → 2.846", "O7–Ca1 2.721 → 2.840", "O2–Al5 2.212 → 2.093"], "columns": "atom | place at x = 0, in Å from the defect's middle | move to x = 1, in Å | moments at x = 0 and 1, in μB | Bader charges likewise", "nearest_atoms": ["C1 | -0.82 0.40 -0.76 | 0.03 0.07 0.14 | 0.00 0.50 | 1.06 0.32", "Ca1 | 0.79 -0.92 0.32 | 0.02 -0.01 -0.13 | 0.00 0.05 | 1.53 1.52", "O1 | -0.94 -0.66 -1.49 | 0.07 0.01 0.02 | 0.00 0.09 | -1.42 -1.43", "O2 | -0.89 1.49 -1.49 | 0.00 0.10 0.02 | 0.00 0.10 | -1.47 -1.48", "O3 | 2.79 -1.07 0.45 | 0.01 -0.01 0.01 | 0.00 0.00 | -1.66 -1.66", "O4 | -0.38 -2.60 0.48 | 0.01 0.01 0.01 | 0.00 0.00 | -1.67 -1.67", "Al1 | -1.83 0.38 1.37 | 0.02 0.01 -0.08 | 0.00 0.04 | 2.56 2.56", "Al2 | 0.81 1.91 1.89 | -0.01 -0.01 -0.03 | 0.00 0.00 | 2.57 2.57", "Al3 | 1.03 1.89 -0.93 | -0.07 -0.06 -0.02 | 0.00 0.05 | 2.57 2.57", "Al4 | -1.81 0.41 -2.85 | 0.04 0.00 0.09 | 0.00 0.01 | 2.58 2.58", "O5 | 0.05 2.90 0.41 | 0.00 0.05 0.02 | 0.00 0.00 | -1.72 -1.72", "O6 | -0.87 -0.85 2.47 | -0.01 0.00 0.01 | 0.00 0.00 | -1.72 -1.72", "O7 | 1.47 -2.40 2.50 | 0.00 -0.01 0.02 | 0.00 0.00 | -1.71 -1.72", "Al5 | -1.66 3.20 -0.33 | 0.01 -0.02 -0.02 | 0.00 0.01 | 2.59 2.59"]}, "curves_in_HSE06": {"columns": "x | Q in u½Å | the cell's energy in eV above its own minimum, of C_O–Ca_Al(+3) | of C_O–Ca_Al(+2). Brackets mark a point that the curve leaves out, as one charge's electrons are changing their state there or before it, and a dash one that wasn't obtained.", "points": ["-1.34 | -2.35 | 2.610 | (7.166)", "-1.00 | -1.74 | 1.409 | 5.256", "-0.66 | -1.16 | 0.608 | 3.620", "-0.33 | -0.58 | 0.147 | 2.297", "0.00 | 0.00 | 0.000 | 1.292", "0.25 | 0.44 | 0.082 | 0.724", "0.50 | 0.87 | 0.321 | 0.320", "0.75 | 1.31 | 0.709 | 0.080", "1.00 | 1.75 | 1.237 | 0.000", "1.33 | 2.33 | 2.133 | 0.139", "1.69 | 2.95 | 3.306 | 0.599", "2.05 | 3.59 | (4.617) | 1.399", "2.44 | 4.26 | (5.994) | 2.598"]}, "repeats": {"HSE06_in_80_sites_at_one_k_point": {"level_above_valence_band_eV": 2.19, "distance_u½Å": 1.62, "relaxation_energies_eV": [1.65, 1.68], "barriers_eV": {"electron": "over 2.5", "hole": 0.05}, "sum_of_that_cell's_own_two_relaxation_energies_at_those_structures_eV": {"HSE06 in our DFT code": 2.28, "HSE06 in VASP 6.6.1, at 600 eV": 2.28, "the RPA on HSE06's orbitals, in our DFT code, for which one k-point is rough, above all in a narrow gap": 2.358}}, "HSE06_in_380_sites_at_one_k_point": {"level_above_valence_band_eV": 2.21, "distance_u½Å": 1.83, "relaxation_energies_eV": [1.63, 1.69], "barriers_eV": {"electron": "over 2.5", "hole": 0.06}, "cross_sections_at_300_K_cm²": {"electron": "under 1e-24", "hole": 1.5e-22}}, "hole's_barrier_in_HSE06_by_a_search_in_all_coordinates_eV": "0.05, by extrapolation"}, "host_crystal": {"primitive_cell_Å": ["-4.7596 0.0000 0.0000", "2.3798 -4.1219 0.0000", "-2.3798 1.3740 4.3321"], "supercell_matrix": [[-2, -3, -1], [0, 2, -1], [3, 0, -1]], "nearest_image_Å": 12.7, "means_over_directions_in_r²SCAN": {"optical_permittivity": 3.1, "static_permittivity": 10.1, "mean_longitudinal_optical_phonon_meV": 108}, "masses_of_one_band_and_valley_in_HSE06": {"electron": {"density_of_states": 0.38, "harmonic_mean": 0.38}, "hole": {"density_of_states": 2.1, "harmonic_mean": 0.9}}}, "notes_on_the_results": {"notes_with_values_in_HSE06_unless_they_name_another_method": ["In C_O–Ca_Al(+3), C has left its site.", "The search for starts, in HSE06 or r²SCAN, met a state well under its own lowest C_O–Ca_Al(+3), at this charge or another, in which the host had rearranged further or another defect had formed. That state wasn't taken as a start.", "This C_O–Ca_Al(+2) lies 0.74 eV above the lowest that was found at that charge, and so is metastable. The level between the two charges' lowest states is at 1.46 eV from the valence band's edge.", "In C_O–Ca_Al(+2), C has left its site.", "The search for starts, in HSE06 or r²SCAN, met a state well under its own lowest C_O–Ca_Al(+2), at this charge or another, in which the host had rearranged further or another defect had formed. That state wasn't taken as a start."]}, "run_times": ["HSE06 relaxation and search for lower electronic states in our DFT code, 3 runs (190 atoms): 23 to 30 s each on one H100.", "HSE06 in our DFT code: both charges' relaxations, the points of both curves, and the searches for lower electronic states, 3 runs (80 to 380 atoms): 90 to 488 s each on one H100.", "HSE06 relaxation of the perfect supercell, and band edges in the primitive cell, in our DFT code, 3 runs (80 to 380 atoms): 9 to 22 s each on one H200.", "HSE06 electron–phonon couplings with the band edges in our DFT code, 2 runs (190 to 380 atoms): 132 to 382 s each on one H100.", "DD-r²SCAN in our DFT code: both charges' relaxations, the points of both curves, and the searches for lower electronic states (190 atoms): 201 s on one H100.", "DD-r²SCAN relaxation of the perfect supercell, and band edges in the primitive cell, in our DFT code (190 atoms): 14 s on one H200.", "HISS in our DFT code: both charges' relaxations, the points of both curves, and the searches for lower electronic states (190 atoms): 201 s on one H100.", "HISS relaxation of the perfect supercell, and band edges in the primitive cell, in our DFT code (190 atoms): 28 s on one H200.", "r²SCAN in our DFT code: both charges' relaxations, the points of both curves, and the searches for lower electronic states (190 atoms): 555 s on 32 vCPUs (Intel Xeon 6975P-C).", "r²SCAN relaxation of the perfect supercell, and band edges in the primitive cell, in our DFT code (190 atoms): 12 s on 32 vCPUs (AMD EPYC).", "HSE06 search for the two states' crossing in all coordinates, in our DFT code (190 atoms): 182 s on one H100.", "two points in the RPA on HSE06's orbitals in our DFT code, in the small cell, 2 runs (80 atoms): 76 to 121 s each on one H100."]}